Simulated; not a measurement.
{"formula": "EuSe", "space_group": "Fm-3m", "property": "the elastic constants, and the bulk, shear and Young's moduli", "method": {"name": "small strains, starting from the crystal as relaxed in rev-vdW-DF2", "program": "VASP 6.6.1", "run_in": "rev-vdW-DF2", "as_run": ["VASP strained the relaxed crystal, in rev-vdW-DF2."], "in_general": "The cell is strained slightly along each independent direction, its atoms are relaxed, and the elastic constants are read from the stresses, in the ground state's own method and magnetic order. The moduli are Hill's means for a dense polycrystal at 0 K. They say how a perfect crystal gives at first, and nothing of when it yields or breaks. Our DFT code, VASP or ABINIT gives the forces and stresses, and our own scripts fit the constants to them. Outside our DFT code they also relax the atoms, and they correct VASP's stress for its cutoff.", "caveats": ["The ground state's runs didn't search the filling of the open d or f shell, so a state of lower energy, perhaps with a gap, may have been missed."]}, "notes": ["VASP strained the relaxed crystal, in rev-vdW-DF2."], "values": {"bulk_modulus_in_GPa": 48, "shear_modulus_in_GPa": 34, "Young's_modulus_in_GPa": 83}, "structure": {"cell": {"a": 6.045}, "sites": [["Eu", "4a", 0, 0, 0], ["Se", "4b", 0.5, 0.5, 0.5]], "relaxed_in": "rev-vdW-DF2", "starting_structure": "a measured one from the Crystallography Open Database"}, "notes_on_the_results": {"notes": ["Elastic constants in GPa (atoms relaxed under strains of about 2%): C₁₁ = 132, C₁₂ = 6.7, C₄₄ = 22.6.", "A polycrystal, by Hill's mean: bulk modulus 48.3 GPa, shear modulus 34.4 GPa, Young's modulus 83.5 GPa, Poisson's ratio 0.21."]}, "run_times": {"this_calculation": ["The learned potential PET-OMat, finite-difference Hessian to precondition DFT's relaxation, 3 runs (2 atoms): 2 s each on 4 vCPUs (AMD EPYC), summing to 6 s.", "VASP, rev-vdW-DF2 relaxation in a fixed cell for the elastic constants, 3 runs (2 atoms, 19×19×19 k-mesh, spin-polarised, 1 step): 2.0 to 7.4 min each on 16 vCPUs (AMD EPYC), summing to 16 min.", "Together these used 4.2 vCPU-hours."]}}